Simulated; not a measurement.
{"formula": "Sc(SeO3)Br", "space_group": "Pnma", "property": "refractive index and optical absorption", "method": {"name": "r²SCAN by independent particles, moved to HSE06's gap, without excitons, local fields, phonons or spin–orbit coupling", "program": "dft", "known_error": "In our tests on 54 crystals with direct gaps over 1.2 eV, it missed the refractive index measured below the gap by 3% on average, while Abbe numbers were about a quarter too high, and absorption near the edge was often only half the measured."}, "notes": ["Coordinates of k are in the reciprocal axes of the conventional cell.", "The remaining notes are on the crystal's structure and ground state.", "The gap in r²SCAN is typically 20 to 30% too narrow, by our tests."], "caution": "Some of these results are doubtful; see the notes after them.", "values": {"refractive_index_at_long_wavelengths": 1.97, "electronic_permittivity": 3.89, "refractive_index_at_589_nm": 2.02, "refractive_index_at_589_nm_by_polarisation": {"along a": 1.97, "along b": 2.03, "along c": 2.07}, "birefringence_at_long_wavelengths": 0.091, "birefringence_at_589_nm": 0.1, "abbe_number": 27, "onset_of_direct_absorption_at_1_per_μm_eV": 4.84, "onset_above_band_gap_eV": 0.02, "onset_of_direct_absorption_at_10_per_μm_eV": 5.03, "direct_absorption_at_589_nm_per_μm": 0, "efficiency_of_an_ideal_solar_cell_0.5_μm_thick_by_direct_absorption_percent": 0.0}, "structure": {"cell": {"a": 7.283, "b": 6.526, "c": 8.604}, "sites": [["Sc", "4c", 0.0948, 0.25, 0.0273], ["Se", "4c", 0.2141, 0.25, 0.6363], ["Br", "4c", 0.4379, 0.25, 0.1807], ["O", "4c", 0.2497, 0.25, 0.8291], ["O", "8d", 0.1303, 0.5674, 0.0723]], "relaxed_in": "r²SCAN", "starting_structure": "a guess, made by putting other elements into another crystal's structure, and relaxing or resizing it with learned potentials"}, "ground_state": {"method": "r²SCAN", "program": "dft", "energy_above_hull_meV_per_atom": 0, "magnetic_order": "none"}, "notes_on_the_results": {"notes": ["Every transition is moved up by 0.96 eV, which makes the least direct gap 4.84 eV, as in HSE06. That is also its band gap, to within 0.02 eV.", "The transition across r²SCAN's least direct gap, at a point near k = (0, 0.42, 0), is weak: its Kane energy 2|p|²/m is 0.46 eV, as a mean over polarisations (0.45 along a, 0.92 along b and 0.00 along c). That is summed over the 2 transitions within about 0.03 eV of the lowest. The first transition at that point whose mean Kane energy is 1 eV or more lies 0.37 eV higher.", "Some polarisation reaches 1 per μm at 4.84 eV, and at 4.94 eV all of them do, a spread of 0.10 eV. By axis, it is first reached at 4.84 eV along a, 4.84 eV along b and 4.94 eV along c.", "Up to 12 eV, the mean ε₂, smoothed by 0.1 eV, has peaks of 4.0 at 5.4 eV, 5.8 at 7.5 eV and 3.5 at 11.2 eV.", "Spin–orbit coupling, which is left out, narrows the band gap by 0.05 eV, and may move the onsets by as much.", "The onsets share the error of HSE06's gap. In our tests on crystals other than halides to which it gave 4 to 6 eV, HSE06 missed 14 measured band gaps by 0.4 eV on average, nearly always too narrow, and 28 edges of absorption by as much, either way."]}, "run_times": {"this_property": ["HSE06 single point with band energies (24 atoms, 3×3×3 k-mesh, bands at 10 k-points): 88 s on 16 vCPUs (Intel Xeon).", "r²SCAN single point with independent-particle optics (24 atoms, 48 k-points, 24-point k-mesh for the optics, 207 bands, k·p interpolation between the k-points): 2.5 min on 4 vCPUs (Intel Xeon).", "r²SCAN single point with independent-particle optics (24 atoms, 48 k-points, 1 k-point for the optics, 66 empty bands): 53 s on 4 vCPUs (Intel Xeon).", "Together these used 37 vCPU-minutes."]}}